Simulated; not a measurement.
{"formula": "HfZrCo2H6", "space_group": "Amm2", "property": "magnetic ground state among collinear orders", "method": {"name": "r²SCAN", "program": "dft", "known_error": "On metals of V to Ni other than oxides and halides in our tests, it told rightly whether a magnet has a net moment or is an antiferromagnet in 82 of 96, made strong magnets' net moments 14% too large on average, and gave moments to 13 of 22 that have no magnetic order. Its competing phases and elements may have used any of our builds. Put on one zero, their energies agreed within 0.13 meV per atom in nine of ten, but about one magnetic run in fifty ended in another state."}, "notes": ["The moments are spins alone, and a site's is that within a sphere whose radius is about 0.4 of its atom's shortest bond.", "A label such as Co1 counts that element's sites, in the structure's order.", "The values with spin–orbit coupling rest on a further run, with no atom moved and the spins started along c. All the others leave it out.", "Plain r²SCAN's moments in the antiferromagnetic metals that we tested were about right where the measured ones are large, but 1 to 2 μB too high where those are about 2 μB or less. Plain r²SCAN also gives moments, small or large, to many metals that have no magnetic order."], "caution": "Some of these results are doubtful; see the notes after them.", "structure": {"cell": {"a": 4.332, "b": 3.458, "c": 10.465}, "sites": [["Hf", "2a", 0, 0, 0], ["Zr", "2b", 0.5, 0, 0.2647], ["Co", "2a", 0, 0, 0.7068], ["Co", "2b", 0.5, 0, 0.5565], ["H", "2a", 0, 0, 0.2053], ["H", "2b", 0.5, 0, 0.0553], ["H", "4c", 0.2457, 0, 0.443], ["H", "4c", 0.2481, 0, 0.8232]], "relaxed_in": "r²SCAN", "starting_structure": "a calculated one, made by putting other elements into a structure from the Materials Project or the Crystallography Open Database and relaxing it with the learned potential PET-OMat"}, "values": {"magnetic_order": "antiferromagnetic", "kind_of_order_is_decided_in_this_method": true, "net_moment_μB_per_formula_unit": 0.0, "site_moments_μB": {"Co1": [1.1, -1.1], "Co2": [1.08, -1.08]}, "with_spin_orbit": {"sizes_of_spin_moments_μB": {"Co": 1.09}}, "without_it_on_the_same_k_points": {"sizes_of_spin_moments_μB": {"Co": 1.09}}, "list_of_orders": [{"order": "the ground state's order (spins opposed in none of the Co1–Co2 pairs at 2.69 Å, all of the Co1–Co1 pairs at 3.46 Å, none at 4.34 Å and half of the Co1–Co2 pairs at 4.55 Å)", "energy_meV_per_magnetic_atom": -53}, {"order": "spins opposed in half of the Co1–Co2 pairs at 2.69 Å, all of the Co1–Co1 pairs at 3.46 Å, all at 4.34 Å and half of the Co1–Co2 pairs at 4.55 Å", "energy_meV_per_magnetic_atom": -47}, {"order": "spins opposed in half of the Co1–Co2 pairs at 2.69 Å, all of the Co1–Co1 pairs at 3.46 Å, none at 4.34 Å and half of the Co1–Co2 pairs at 4.55 Å", "energy_meV_per_magnetic_atom": -39}, {"order": "spins opposed in all of the Co1–Co2 pairs at 2.69 Å, all of the Co1–Co1 pairs at 3.46 Å, none at 4.34 Å and half of the Co1–Co2 pairs at 4.55 Å", "energy_meV_per_magnetic_atom": -13.3}, {"order": "parallel spins", "energy_meV_per_magnetic_atom": 0}]}, "ground_state": {"method": "r²SCAN", "program": "dft", "energy_above_hull_meV_per_atom": 0}, "notes_on_the_results": {"notes": ["By their coarse meshes of k-points, the list's energies can be several meV off.", "Spins are parallel out to 2.68 Å, and opposed in all of the Co1–Co1 pairs at 3.46 Å and in all of the Co2–Co2 pairs at 3.46 Å. The spins form alternating (011) layers, 3.3 Å apart.", "This is the lowest state found from 12 collinear starts. The list's distances and energies, per Co, are from rougher runs with fewer k-points, on the structure relaxed from parallel spins. With the two compared states relaxed and with the full k-points, this state lies 56 meV per Co below parallel spins. The list leaves out further states, from −39 up."]}}